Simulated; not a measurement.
{"material": "amorphous Ge₂₉Se₄₆S₂₅", "nominal_atomic_percent": {"Ge": 29.0, "S": 25.0, "Se": 46.0}, "how_its_cells_were_made": "A learned potential (a NEP) cooled 6 melts of about 100 atoms (starting temperature 1200 K) at 0.7 K/ps, under 0.3 GPa, and another, PET-MAD, annealed them. VASP, in r²SCAN+rVV10 without spin, then relaxed each glass's atoms and volume at 0 K. The melts were cooled under a load, which was chosen to bring six trial glasses near their measured densities. So fast a quench leaves more disorder than a real glass has, and the composition may really crystallise or unmix.", "cell": "Number 1 of 6. One cell's values scatter about the glass's.", "atoms_in_the_cell": {"Ge": 29, "S": 25, "Se": 46}, "structure": {"method": "A learned potential's quench, last relaxed in r²SCAN+rVV10 by our DFT code.", "cubic_cell_side_angstrom": 14.367, "positions_angstrom": {"Ge": [[4.45, 1.44, 0.18], [6.38, 4.45, 0.42], [8.09, 7.2, 5.55], [8.33, 0.17, 11.44], [10.68, 9.39, 14.06], [5.69, 9.65, 9.46], [6.57, 13.62, 5.14], [2.05, 9.73, 2.7], [13.73, 8.74, 8.36], [2.26, 3.12, 7.86], [12.62, 6.43, 6.8], [9.63, 12.51, 14.11], [14.12, 1.59, 13.7], [11.17, 6.86, 12.68], [1.16, 4.33, 5.4], [3.28, 10.89, 11.95], [9.23, 13.88, 7.61], [1.99, 8.17, 13.76], [8.21, 5.54, 3.13], [3.65, 11.67, 4.37], [1.46, 6.32, 2.39], [14.07, 5.36, 13.81], [11.02, 14.26, 4.74], [10.8, 3.12, 11.3], [6.21, 12.86, 13.65], [6.28, 10.29, 5.97], [13.72, 1.95, 9.93], [5.5, 3.15, 11.48], [0.72, 11.65, 9.61]], "S": [[12.56, 8.48, 13.3], [12.49, 9.63, 9.98], [12.1, 3.37, 9.43], [4.86, 3.21, 1.47], [10.36, 1.1, 6.51], [9.45, 7.3, 3.74], [2.41, 5.21, 7.03], [9.92, 11.87, 6.78], [4.17, 10.85, 6.4], [10.7, 6.76, 10.53], [6.15, 8.23, 5.16], [9.4, 14.22, 3.14], [11.96, 4.8, 13.24], [1.33, 7.97, 3.89], [3.65, 8.74, 12.37], [6.79, 12.96, 11.47], [6.39, 0.4, 0.41], [9.16, 3.7, 2.29], [1.46, 11.48, 3.99], [13.78, 6.19, 1.49], [1.11, 11.39, 11.82], [1.14, 2.22, 6.15], [13.21, 0.8, 11.8], [11.58, 12.28, 5.63], [7.21, 11.6, 4.41]], "Se": [[7.72, 1.0, 3.99], [7.64, 11.52, 0.61], [4.87, 4.16, 9.4], [8.63, 3.78, 0.15], [9.25, 7.57, 7.56], [1.4, 3.13, 10.08], [5.72, 5.19, 12.66], [7.38, 4.94, 5.26], [10.45, 5.57, 7.2], [3.86, 1.61, 12.24], [7.58, 2.26, 10.64], [2.25, 4.3, 3.32], [0.75, 6.82, 12.25], [4.45, 2.24, 8.06], [11.4, 12.42, 1.34], [6.4, 6.72, 9.8], [13.72, 0.21, 8.28], [4.29, 11.52, 9.9], [7.46, 10.3, 8.01], [4.46, 7.75, 8.82], [10.73, 10.24, 1.92], [4.39, 10.16, 2.69], [13.32, 5.06, 5.0], [12.69, 8.72, 6.23], [1.25, 14.16, 14.06], [1.47, 9.8, 8.35], [1.14, 3.49, 13.68], [6.86, 13.98, 7.49], [12.73, 11.77, 9.39], [3.97, 12.17, 13.84], [2.6, 0.58, 1.43], [12.81, 2.42, 2.77], [6.48, 6.38, 1.76], [6.94, 8.63, 11.2], [13.93, 6.44, 8.77], [9.6, 0.39, 13.41], [4.29, 13.96, 4.49], [12.13, 1.66, 0.66], [9.3, 7.46, 14.01], [1.51, 13.69, 8.64], [9.29, 5.07, 10.82], [10.33, 11.06, 12.4], [10.03, 14.06, 9.86], [13.21, 0.49, 4.01], [3.19, 6.76, 0.85], [0.94, 9.94, 0.59]]}}, "density": {"method": "The volume that VASP's r²SCAN+rVV10 gave after the learned potential's quench.", "known_error": "It was about 4% under the measured density in 32 chalcogenide glasses and films.", "g_per_cm3": 3.66}, "thermal_conductivity": {"method": "Calculated by the harmonic theory of Allen and Feldman, in r²SCAN+rVV10 without spin, by our plane-wave PAW DFT code. That relaxed the cell's atoms again at its volume, to 0.003 eV/Å, and found its force constants by perturbation theory, at 300 eV and Γ. They were interpolated to 4×4×4 wavevectors, with the long-ranged forces of the Born charges. A mode's diffusivity sums its couplings to the others by the heat flux, and we gave that sum's delta function a Gaussian's standard deviation of 0.48 meV, which is four spacings of the lower half of the modes. The modes have Bose–Einstein statistics, and the structure is frozen at every temperature. Anharmonicity, the long free paths of sound waves, any electrons' heat and a film's interfaces are left out.", "known_error": "It usually reads low, and it failed its check on changes. For about 35 chalcogenide glasses and films at room temperature, it gave a median of about 0.75 of the measured value, and 0.6 to 1.15 for eight in ten. Most bulk selenides read about 0.7, as did Ge₂Sb₂Te₅, the best-measured film, while one laboratory's films and two Te-rich glasses mostly read high. It followed the changes among bulk Ge–Ga–Se glasses, but among like tellurides it did worse than assuming none. Other temperatures are unchecked, and many such glasses soften or crystallise below 600 K.", "at_300_k_w_per_m_k": 0.149, "along_x_y_and_z_at_300_k_w_per_m_k": [0.139, 0.151, 0.156], "by_temperature_w_per_m_k": {"100 K": 0.13, "150 K": 0.14, "200 K": 0.144, "250 K": 0.147, "300 K": 0.149, "400 K": 0.15, "500 K": 0.151, "600 K": 0.151}}, "dielectric_response": {"method": "Perturbation theory in r²SCAN+rVV10 by our DFT code, on one shifted k-point, with the ions' part from the harmonic modes at Γ. One soft mode can dominate that part in a cell.", "known_error": "These weren't checked against measurements, and defect levels in a quenched cell's gap can inflate them. In 99 chalcogenide cells the electronic constant was a median 6% above that of a method in VASP, and the static one 9%.", "electronic_dielectric_constant": 5.47, "static_dielectric_constant": 7.28, "mean_born_charges_e": {"Ge": 2.46, "S": -1.28, "Se": -0.86}}, "run_times": ["r²SCAN+rVV10 relaxation, perturbation theory with a field and Allen–Feldman sums in our DFT code (100 atoms): 904 s on 16 vCPUs (AMD EPYC)."]}